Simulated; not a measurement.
{"material": "amorphous SiO₂/largely crystalline HfO₂ with an oxide layer of Y", "family": "dipole layers between amorphous silica and largely crystalline hafnia", "design": {"dopant": "Y", "codopant": null, "share": 50}, "added_cations_1e14_per_cm2": {"Y": 7.26}, "method": "Learned potentials made this structure. NEP89 quenched the two films, and PET-MAD relaxed them, and then, with every mass set to 25 u, melted the middle of the stack at 5000 K, held it at 3200 K for 4.5 ps, cooled it to 1400 K in 9 ps and then to 100 K, and relaxed it. r²SCAN at 500 eV (PAW, Γ point, dipole correction) then relaxed it for up to 12 steps, towards 0.12 eV/Å. Atoms tagged 0 stayed where the potentials put them, and those tagged 2 moved as one body. The undoped stacks' and crystalline oxides' values were calculated beforehand in the DFT code, with the same PAW files. A threshold shift is the vacuum step of a blank, which is the same stack with a layer of HfO₂, less this stack's.", "check_against_measurements": "This method missed its check: for six elements, differences between mean shifts were 0.32 V off, where 0.25 was allowed and predicting no change gives 0.44. That supports a large change's direction, and not its size. The other quantities are unchecked. Measured with Y alone, in other stacks: −0.14 V for 0.1 nm of its oxide, and −0.22 V for 0.7 nm (Zheng et al., IEEE Transactions on Electron Devices, 2022).", "limits": "There is no silicon channel, gate metal or fixed charge, and the layer was put at the interface by hand. The potentials have no explicit long-range electrostatics. PET-MAD's energies favour large dipoles more than r²SCAN's do, so it probably exaggerates differences between layers. The slab's free faces can set its gap. The melt's height is fixed by an assumed volume for each oxide, which the added thickness mostly repeats.", "note": "This is one small glass. Its step scatters from glass to glass by 0.6 to 1.2 V, depending on the layer, so only the mean of many is a prediction. A state's shares are as the DFT code divides it among the atoms, and another division would give other shares.", "zero_of_the_shifts": "The blank only adds HfO₂ to HfO₂, which should shift nothing, yet its vacuum step lies 0.26 ± 0.05 V from that of the stack with no layer, for an unknown cause. So the zero of these shifts is unsure by about that much, and those from the blank were mostly more negative than the measured ones.", "threshold_shift_of_all_cells_V": {"mean": -0.468, "standard_error": 0.07, "cells": 128, "mean_from_the_stack_with_no_layer": -0.203}, "r2SCAN": {"vacuum_step_hafnia_less_silica_eV": -0.216, "slab_gap_eV": 4.117, "highest_filled_state_shares": {"Si": 0.0, "O": 0.95, "Hf": 0.04, "Y": 0.0}, "lowest_empty_state_shares": {"Si": 0.22, "O": 0.68, "Hf": 0.02, "Y": 0.08}, "threshold_shift_V": -1.567, "largest_force_left_eV_per_angstrom": 0.102, "dopants": {"Y": {"effective_coordination_number": 5.23, "oxygen_bond_angstrom": 2.248, "share_of_its_oxygens_on_Si": 0.33, "share_of_its_oxygens_on_Hf": 0.67}}, "Si_O_Si_bridges": 42, "oxygens_on_one_Si": 12, "O_O_bonds": 0}, "structure_from_the_learned_potentials": {"cell_angstrom": [10.5, 10.5, 30.0], "elements": "Si Si Si O O Si O Si O O O O O Si O Si O Si O O O Si O O Si O O O O O Si Si Si O Si Si O Si O O O O Si O Si O O O O O Si Si O O O Si Si O O O Si O O Si O O O O O O O O O O Hf O Hf Hf Hf O O Hf O O O O O O Hf Hf O Hf Hf O O Hf Hf O O Hf Hf Hf O O O Hf O Hf O Hf Hf O O O O O Hf O O Hf O O O O O O O O O O Hf O O O O O Hf O O Hf O O O Hf Y O O O Y Y O O O Y O O Y Y Y Y O O O O", "tags": "01111111100001010101110111110010001100111110011111000000000100001001011121112222112112211221212212122121211122121112112211112121121122212122222111111111111111111111", "positions_angstrom": [[6.223, 4.49, 6.868], [7.587, 5.355, 12.298], [9.918, 6.604, 13.726], [4.349, 2.898, 12.557], [4.809, 9.867, 16.844], [1.37, 5.57, 11.369], [0.643, 4.677, 10.217], [6.283, 3.496, 16.088], [1.784, 2.55, 13.307], [4.187, 0.811, 6.217], [7.568, 8.087, 6.319], [6.368, 3.982, 8.396], [7.666, 4.291, 6.12], [6.394, 10.076, 12.457], [9.73, 7.758, 7.8], [5.316, 2.174, 11.524], [4.166, 2.169, 8.411], [1.039, 1.565, 14.368], [9.373, 4.705, 8.054], [6.38, 1.227, 12.314], [4.919, 9.576, 12.972], [3.613, 8.677, 12.577], [4.89, 8.663, 6.672], [2.378, 9.119, 13.658], [0.768, 9.262, 13.226], [8.564, 6.573, 12.829], [0.527, 8.922, 11.676], [6.297, 3.035, 10.635], [3.679, 10.112, 8.511], [10.27, 10.38, 7.528], [7.37, 3.921, 9.76], [9.988, 9.17, 8.541], [6.169, 7.696, 7.128], [6.127, 0.39, 8.692], [6.927, 9.426, 9.357], [2.966, 3.617, 13.016], [9.416, 6.224, 5.77], [9.2, 7.764, 6.265], [0.554, 5.966, 12.706], [2.583, 4.608, 11.796], [2.751, 0.974, 18.483], [3.838, 7.135, 12.782], [1.61, 8.493, 10.54], [8.571, 9.499, 9.218], [10.389, 3.931, 9.067], [6.641, 9.438, 10.975], [8.906, 3.248, 9.79], [7.488, 5.308, 10.642], [1.765, 6.89, 10.523], [0.422, 0.3, 13.499], [9.216, 4.729, 6.424], [3.746, 9.859, 6.89], [6.428, 7.874, 8.751], [5.076, 3.48, 6.262], [2.205, 9.547, 6.35], [0.645, 10.102, 6.194], [0.906, 2.618, 6.525], [0.977, 9.071, 9.162], [0.717, 1.18, 5.722], [6.135, 5.614, 12.946], [3.995, 2.358, 6.791], [5.842, 6.102, 6.829], [2.51, 2.918, 6.399], [4.596, 0.791, 9.174], [4.406, 1.082, 10.73], [0.59, 2.769, 8.145], [10.373, 3.712, 5.848], [3.029, 9.076, 11.097], [10.183, 8.895, 5.499], [7.465, 10.069, 13.654], [9.855, 6.116, 15.236], [4.836, 2.839, 16.558], [9.782, 4.688, 22.679], [4.183, 7.399, 15.551], [4.66, 5.927, 14.208], [4.45, 3.352, 20.849], [1.032, 0.553, 22.972], [6.281, 8.461, 24.069], [2.777, 3.214, 24.071], [6.281, 9.935, 22.679], [1.198, 3.308, 16.933], [9.832, 2.286, 20.406], [6.281, 1.962, 22.486], [1.156, 0.756, 20.761], [4.559, 8.6, 20.506], [4.529, 1.918, 24.444], [1.031, 1.923, 24.444], [4.409, 0.782, 20.74], [6.26, 2.271, 20.408], [9.781, 3.216, 24.071], [2.782, 9.938, 22.685], [9.747, 7.436, 20.297], [6.278, 3.213, 24.07], [3.319, 4.481, 14.321], [1.031, 7.171, 24.444], [9.784, 8.465, 24.073], [4.618, 10.055, 19.05], [2.782, 1.965, 22.486], [2.882, 8.926, 18.633], [4.531, 0.551, 22.97], [4.529, 5.799, 22.964], [8.033, 10.207, 19.092], [6.284, 7.211, 22.482], [4.54, 6.12, 20.91], [8.027, 1.918, 24.442], [0.989, 9.967, 18.909], [6.077, 6.224, 18.796], [2.756, 2.161, 20.397], [8.032, 7.168, 24.438], [1.03, 5.804, 22.968], [6.347, 7.524, 20.412], [1.027, 4.365, 24.497], [6.054, 3.652, 18.955], [8.024, 3.286, 20.609], [6.812, 2.294, 15.019], [4.53, 4.359, 24.492], [2.911, 2.393, 17.003], [0.996, 6.129, 20.751], [9.787, 1.967, 22.487], [2.782, 8.463, 24.071], [9.742, 6.35, 18.51], [8.237, 0.447, 17.086], [9.644, 8.923, 18.725], [8.111, 0.811, 20.79], [8.029, 4.36, 24.493], [8.037, 6.136, 20.781], [9.784, 9.938, 22.684], [6.344, 8.853, 18.721], [2.142, 1.068, 15.48], [6.28, 4.685, 22.679], [2.773, 7.475, 20.307], [9.976, 0.978, 18.825], [4.532, 7.166, 24.438], [2.78, 7.214, 22.484], [9.792, 7.217, 22.485], [9.742, 3.573, 18.77], [8.03, 5.8, 22.966], [1.02, 8.595, 20.375], [2.778, 4.687, 22.682], [8.031, 0.549, 22.971], [4.533, 9.608, 24.496], [8.03, 9.61, 24.496], [1.033, 9.613, 24.501], [4.512, 4.803, 19.406], [9.656, 7.84, 16.651], [2.969, 6.141, 18.809], [1.101, 3.329, 20.52], [3.058, 3.515, 18.739], [5.85, 7.401, 16.974], [7.95, 4.776, 18.961], [8.032, 8.651, 20.578], [10.104, 2.167, 14.838], [5.866, 5.084, 15.73], [8.281, 2.043, 13.482], [7.681, 3.651, 16.941], [7.555, 8.314, 16.18], [1.075, 4.794, 18.824], [9.511, 2.336, 16.993], [2.89, 9.198, 16.088], [6.721, 10.419, 15.795], [0.904, 9.25, 16.887], [10.36, 8.22, 14.058], [6.25, 0.879, 18.935], [8.225, 3.953, 12.79]]}, "structure_after_r2SCAN": {"cell_angstrom": [10.5, 10.5, 30.0], "elements": "Si Si Si O O Si O Si O O O O O Si O Si O Si O O O Si O O Si O O O O O Si Si Si O Si Si O Si O O O O Si O Si O O O O O Si Si O O O Si Si O O O Si O O Si O O O O O O O O O O Hf O Hf Hf Hf O O Hf O O O O O O Hf Hf O Hf Hf O O Hf Hf O O Hf Hf Hf O O O Hf O Hf O Hf Hf O O O O O Hf O O Hf O O O O O O O O O O Hf O O O O O Hf O O Hf O O O Hf Y O O O Y Y O O O Y O O Y Y Y Y O O O O", "tags": "01111111100001010101110111110010001100111110011111000000000100001001011121112222112112211221212212122121211122121112112211112121121122212122222111111111111111111111", "positions_angstrom": [[6.223, 4.49, 6.868], [7.718, 5.268, 12.241], [10.075, 6.491, 13.675], [4.496, 2.898, 12.557], [5.029, 9.702, 16.741], [1.497, 5.522, 11.299], [0.64, 4.66, 10.218], [6.479, 3.349, 15.981], [1.926, 2.435, 13.179], [4.187, 0.811, 6.217], [7.568, 8.087, 6.319], [6.368, 3.982, 8.396], [7.666, 4.291, 6.12], [6.447, 9.998, 12.434], [9.73, 7.758, 7.8], [5.398, 2.115, 11.51], [4.166, 2.169, 8.411], [1.21, 1.452, 14.262], [9.373, 4.705, 8.054], [6.438, 1.145, 12.291], [4.98, 9.483, 12.954], [3.705, 8.55, 12.514], [4.89, 8.663, 6.672], [2.475, 8.935, 13.612], [0.875, 9.129, 13.189], [8.75, 6.442, 12.743], [0.598, 8.774, 11.65], [6.373, 2.942, 10.588], [3.679, 10.112, 8.511], [10.27, 10.38, 7.528], [7.407, 3.874, 9.729], [9.988, 9.17, 8.541], [6.169, 7.696, 7.128], [6.127, 0.39, 8.692], [6.927, 9.422, 9.341], [3.059, 3.56, 12.93], [9.416, 6.224, 5.77], [9.2, 7.764, 6.265], [0.764, 5.935, 12.673], [2.687, 4.501, 11.662], [2.958, 0.815, 18.35], [3.972, 7.009, 12.669], [1.672, 8.425, 10.487], [8.571, 9.499, 9.218], [10.389, 3.931, 9.067], [6.646, 9.388, 10.942], [8.938, 3.193, 9.744], [7.564, 5.256, 10.589], [1.869, 6.823, 10.405], [0.584, 0.185, 13.407], [9.216, 4.729, 6.424], [3.746, 9.859, 6.89], [6.428, 7.874, 8.751], [5.076, 3.48, 6.262], [2.205, 9.547, 6.35], [0.645, 10.102, 6.194], [0.906, 2.618, 6.525], [0.977, 9.071, 9.162], [0.717, 1.18, 5.722], [6.286, 5.574, 12.89], [3.995, 2.358, 6.791], [5.842, 6.102, 6.829], [2.51, 2.918, 6.399], [4.596, 0.791, 9.174], [4.421, 1.067, 10.732], [0.59, 2.769, 8.145], [10.373, 3.712, 5.848], [3.098, 8.997, 11.052], [10.183, 8.895, 5.499], [7.576, 9.96, 13.567], [10.042, 5.962, 15.166], [5.042, 2.657, 16.438], [10.018, 4.549, 22.558], [4.364, 7.265, 15.457], [4.787, 5.809, 14.138], [4.671, 3.221, 20.736], [1.269, 0.414, 22.851], [6.518, 8.322, 23.948], [3.014, 3.076, 23.95], [6.518, 9.796, 22.558], [1.403, 3.152, 16.823], [10.054, 2.157, 20.291], [6.517, 1.824, 22.365], [1.402, 0.611, 20.64], [4.792, 8.46, 20.391], [4.766, 1.779, 24.323], [1.267, 1.784, 24.323], [4.644, 0.65, 20.607], [6.485, 2.13, 20.288], [10.017, 3.078, 23.95], [3.019, 9.799, 22.564], [9.987, 7.29, 20.188], [6.514, 3.074, 23.95], [3.345, 4.448, 14.232], [1.268, 7.032, 24.324], [10.02, 8.326, 23.952], [4.85, 9.905, 18.947], [3.018, 1.826, 22.364], [3.11, 8.778, 18.515], [4.767, 0.412, 22.85], [4.765, 5.66, 22.843], [8.269, 10.062, 18.998], [6.52, 7.072, 22.361], [4.776, 5.981, 20.784], [8.263, 1.779, 24.321], [1.211, 9.829, 18.817], [6.306, 6.084, 18.672], [2.983, 2.024, 20.282], [8.268, 7.029, 24.317], [1.267, 5.665, 22.847], [6.586, 7.378, 20.301], [1.263, 4.226, 24.376], [6.279, 3.502, 18.836], [8.244, 3.154, 20.492], [7.022, 2.14, 14.93], [4.766, 4.22, 24.371], [3.111, 2.245, 16.899], [1.233, 5.987, 20.624], [10.023, 1.828, 22.366], [3.018, 8.324, 23.95], [9.978, 6.21, 18.398], [8.498, 0.286, 16.973], [9.875, 8.781, 18.633], [8.345, 0.679, 20.672], [8.266, 4.222, 24.372], [8.268, 6.0, 20.659], [10.02, 9.799, 22.563], [6.582, 8.714, 18.618], [2.322, 0.946, 15.352], [6.516, 4.546, 22.558], [3.006, 7.327, 20.186], [10.204, 0.84, 18.722], [4.769, 7.027, 24.316], [3.016, 7.076, 22.363], [10.028, 7.078, 22.364], [9.958, 3.436, 18.655], [8.266, 5.661, 22.845], [1.258, 8.454, 20.269], [3.014, 4.548, 22.561], [8.267, 0.41, 22.85], [4.77, 9.469, 24.375], [8.266, 9.471, 24.376], [1.27, 9.474, 24.38], [4.74, 4.656, 19.289], [9.846, 7.708, 16.573], [3.205, 6.002, 18.682], [1.333, 3.188, 20.39], [3.289, 3.367, 18.609], [6.043, 7.284, 16.88], [8.175, 4.64, 18.847], [8.265, 8.517, 20.476], [10.279, 2.061, 14.728], [6.007, 4.907, 15.601], [8.449, 1.924, 13.379], [7.874, 3.526, 16.824], [7.747, 8.18, 16.085], [1.295, 4.656, 18.7], [9.716, 2.203, 16.89], [3.089, 9.055, 16.019], [6.926, 10.306, 15.739], [1.107, 9.109, 16.783], [10.446, 8.121, 14.034], [6.491, 0.735, 18.804], [8.315, 3.836, 12.691]]}, "run_times": ["melt and quench of 2 cells with the learned potential PET-MAD, 64 runs (164 atoms): 2,638 to 8,267 s each on 4 vCPUs (AMD EPYC, Intel Xeon).", "r²SCAN relaxation, 128 runs (164 atoms): 107 to 719 s each on 16 vCPUs (AMD EPYC, Intel Xeon).", "HSE06 single point, 4 runs (164 atoms): 399 to 619 s each on 16 vCPUs (AMD EPYC, Intel Xeon)."]}